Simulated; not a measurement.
{"formula": "Li3Bi", "space_group": "Fm-3m", "property": "phonon spectrum", "method": {"name": "harmonic phonons by finite displacements in r²SCAN", "program": "The DFT code for the forces and phonopy 4.13 for the interpolation, with our own scripts for the force constants and sums", "known_error": "In our tests of r²SCAN on insulators without moments, the highest optical frequency at Γ, without any longitudinal shift, was typically 1.3% from the measured one (91 crystals) and the entropy at 298 K 1.2% (62), with nine in ten within about 6 and 4%, but one soft polar mode was 30% too low."}, "notes": ["The force constants are from frozen waves at 8 distinct wavevectors, on a superlattice that is at least 18 Å across.", "The LO–TO splitting is from Born charges and ε∞ found by perturbation theory with r²SCAN.", "The optical frequencies at Γ are without the shift of the longitudinal modes.", "The sums over the modes are given whether or not the crystal survives to each temperature, and leave out anharmonicity and thermal expansion.", "An instability between the calculated wavevectors could be missed, as could a weak one to a uniform strain.", "The Debye temperature is that of a Debye spectrum with the same mean frequency, and can lie far from the usual one, which rests on the sound waves.", "The dispersion's lines are in the reciprocal axes of the conventional cell, and run from Γ up to the wave that doubles the primitive cell. A point with * is interpolated, which is least sure for the lowest branches, and can make a real mode imaginary. At ζ = 0 the longitudinal modes have their shift for that direction.", "The vibrations are calculated without spin–orbit coupling, which can shift them with such heavy atoms.", "The remaining notes are on the crystal's structure and ground state.", "A real form can lie above another if it is made at high pressure or temperature. DFT can also misrank two forms, as r²SCAN puts rutile above anatase, and hcp Co above bcc.", "Without spin–orbit coupling, the gap in r²SCAN of a compound of Pb, Bi or Po can be far wider than the real one, as it is in PbTe and Bi₂Te₃.", "With spin–orbit coupling a gap in r²SCAN is usually too narrow, so it needn't be nearer the real one than the gap without."], "caution": "The crystal's structure or ground state is in some doubt; see the notes after the results.", "values": {"has_imaginary_modes": false, "highest_frequency_cm-1": 402, "optical_frequencies_at_gamma_cm-1": [155, 155, 155, 315, 315, 315, 315, 315, 315], "highest_longitudinal_frequency_at_gamma_cm-1": 317, "frequencies_at_zone_boundary_cm-1": {"X": [41, 41, 78, 140, 140, 190, 283, 283, 291, 340, 340, 374], "L": [49, 49, 83, 139, 139, 185, 294, 303, 303, 347, 347, 402]}, "dispersion_cm-1": {"(ζ, 0, 0)": {"ζ = 0": [0, 0, 0, 155, 155, 236, 315, 315, 315, 315, 315, 317], "ζ = 1/4*": [33, 33, 35, 146, 146, 236, 309, 309, 312, 324, 324, 325], "ζ = 1/2": [53, 53, 60, 135, 135, 220, 299, 299, 303, 330, 330, 344], "ζ = 3/4*": [50, 50, 74, 135, 135, 198, 288, 288, 294, 335, 335, 365], "ζ = 1": [41, 41, 78, 140, 140, 190, 283, 283, 291, 340, 340, 374]}, "(ζ, ζ, 0)": {"ζ = 0": [0, 0, 0, 155, 155, 236, 315, 315, 315, 315, 315, 317], "ζ = 1/4*": [22, 45, 58, 143, 152, 212, 305, 306, 310, 330, 332, 344], "ζ = 1/2": [33, 62, 76, 149, 153, 173, 292, 293, 300, 326, 347, 377], "ζ = 3/4*": [37, 72, 72, 144, 146, 174, 286, 287, 303, 313, 346, 381], "ζ = 1": [41, 41, 78, 140, 140, 190, 283, 283, 291, 340, 340, 374]}, "(ζ, ζ, ζ)": {"ζ = 0": [0, 0, 0, 155, 155, 236, 315, 315, 315, 315, 315, 317], "ζ = 1/8*": [21, 21, 43, 151, 151, 222, 311, 312, 312, 321, 321, 335], "ζ = 1/4": [36, 36, 69, 148, 148, 201, 299, 307, 307, 331, 331, 372], "ζ = 3/8*": [45, 45, 79, 143, 143, 190, 292, 303, 303, 342, 342, 396], "ζ = 1/2": [49, 49, 83, 139, 139, 185, 294, 303, 303, 347, 347, 402]}}, "density_of_states": {"bin_width_cm-1": 25, "percent_of_modes": [0, 8, 13, 4, 0, 14, 5, 5, 1, 0, 0, 17, 11, 15, 2, 5, 0]}, "mean_frequency_cm-1": 215, "mean_frequency_by_element_cm-1": {"Li": 265, "Bi": 65}, "debye_temperature_of_the_mean_frequency_K": 412, "widest_gap_cm-1": 51, "branch_groups": [{"branches": 3, "range_cm-1": [0, 83], "kinetic_energy_percent": {"Bi": 94}}, {"branches": 3, "range_cm-1": [134, 236], "kinetic_energy_percent": {"Li": 95}}, {"branches": 6, "range_cm-1": [283, 402], "kinetic_energy_percent": {"Li": 99}}], "zero_point_energy_meV_per_atom": 39.9, "vibrational_free_energy_meV_per_atom": {"50 K": 39, "100 K": 35, "200 K": 18, "298 K": -10, "600 K": -135, "1000 K": -359}, "vibrational_entropy_J_per_K_mol_atoms": {"50 K": 4.5, "100 K": 11.0, "200 K": 22.4, "298 K": 30.9, "600 K": 47.3, "1000 K": 59.8}, "isochoric_heat_capacity_J_per_K_mol_atoms": {"50 K": 6.5, "100 K": 12.7, "200 K": 19.9, "298 K": 22.4, "600 K": 24.3, "1000 K": 24.7}, "isochoric_specific_heat_at_298_K_J_per_g_K": 0.389, "mean_on_site_force_constant_N_per_m": {"Li": 32, "Bi": 68}, "rms_displacement_along_one_axis_at_298_K_Å": {"Li": 0.178, "Bi": 0.115}, "rms_displacement_along_one_axis_at_0_K_Å": {"Li": 0.105, "Bi": 0.038}}, "structure": {"cell": {"a": 6.701}, "sites": [["Li", "4a", 0, 0, 0], ["Li", "8c", 0.25, 0.25, 0.25], ["Bi", "4b", 0.5, 0.5, 0.5]], "relaxed_in": "r²SCAN", "starting_structure": "a calculated one from the Materials Project"}, "ground_state": {"method": "r²SCAN", "program": "dft", "energy_above_hull_meV_per_atom": 7, "magnetic_order": "none"}, "notes_on_the_results": {"notes": ["The zone's boundary is listed only where a wave doubles the cell. The softest mode there has 84% of its kinetic energy on Bi and 16% on Li, and moves the atoms mostly across the wavevector. Li moves furthest.", "The remaining notes are on the crystal's structure and ground state.", "The crystal lies 7 meV per atom above another structure of this formula, one from the Materials Project in space group P6_3/mmc."]}, "run_times": {"this_property": ["r²SCAN single point, 3 runs (4 atoms, 1,024 k-points): 10 to 28 s each on 4 vCPUs (AMD EPYC), summing to 63 s.", "r²SCAN single point, 15 runs: from 11 s (8 atoms, 512 k-points) to 75 s (16 atoms, 256 k-points) on 16 vCPUs (AMD EPYC), summing to 5.5 min.", "r²SCAN DFPT permittivity and Born charges with their ground state (4 atoms, 6×6×6 k-mesh, 8×8×8 k-mesh for the density and further k-points of its own for the field's response): 15 s on 4 vCPUs (AMD EPYC).", "phonopy, phonon spectrum and thermal properties from given force constants (4 atoms): 2 s on 4 vCPUs (AMD EPYC).", "phonopy, phonon density of states from given force constants (4 atoms): 3 s on 4 vCPUs (AMD EPYC).", "phonopy, phonon dispersion from given force constants (4 atoms): 1 s on 4 vCPUs (AMD EPYC).", "Together these used 94 vCPU-minutes."]}}